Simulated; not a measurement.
{"series": "one dangling bond's passivants (at H208, a dangling bond on O, backed by two Hf) in a stack of amorphous HfO₂ on monolayer WSe₂, by the passivant", "what_changes": "the passivant", "about": "These values are gathered from the members' own records, and the series may have further members that aren't given here. A pair of members is compared in the methods that have both. The methods disagree on it if two put it in opposite orders, each by more than any stated margin, and it's otherwise too close to tell if one is within that margin. Signs are counted likewise. A percentage is null where the mean size is within the margin. Agreement between methods doesn't show that they're right.", "quantities": [{"quantity": "the energy that passivation takes up, in eV, with atoms exchanged with their elements and the Fermi level at mid-gap in monolayer WSe₂", "methods_and_checks": ["Plane-wave PAW DFT, with waves that fade out about a cutoff of 510 eV and end at 561, the one k-point (¼, ¼, ¼) and 0.01 eV of Gaussian smearing. The meta-GGA r²SCAN and the screened hybrid HSE06 each relaxed all the atoms, at a fixed lattice. In this stack r²SCAN has rVV10 and HSE06 has D3(BJ), and the others have no dispersion. In the model that corrects for periodic images, the sheet has its bulk crystal's permittivities over one layer's spacing, and a further 0.6 Å of vacuum, with smoothed edges, parts it from the insulator on each side. That width was fitted to the far atoms' potentials in 58 charged states of such stacks with glasses, and in five with h-BN. The learned potential PET-MAD proposed the forms. Each defect is in its lowest held charge, and a group such as OH is whole unless a note says otherwise. A layer's band edges are calculated apart, in the same functional on a k-mesh, and lined up by the potential at its inner atoms. They are the bulk material's, and lack a thin layer's confinement, though a monolayer's are those of the lone sheet. A crystal's have r²SCAN's shift from spin–orbit coupling, which nothing else has, and a glass's lie in the tails of its bands. Against 10 measured activation energies of H₂'s reaction with dangling bonds and of the H's loss, with zero-point terms, HSE06 was 0.35 eV off on average (16% of their size). That missed our marks, but beat predicting no change between like cases. The others' mean misses were: HISS 0.36 eV (17%), r²SCAN 0.39 eV (18%). At the Si and Ge of a channel, its barriers counted from H₂ in the gas were on average 0.33 eV too low (21%), and its energies to free an H atom 0.48 eV too high (18%). Some of the measured barriers count from H₂ dissolved in the oxide, which could move that first error by 0.1 eV (6%) either way. Those are all in Si, SiGe, SiC or SiO₂, and no other material's, passivant's or step's energy was checked. r²SCAN's anharmonic X–H stretches were on average 2.6% from 12 measured ones, some of them on free surfaces. That failed our check, as it did no better between like cases than predicting no change. Against 10 measured levels of dangling bonds at Si and SiC under SiO₂, HSE06 was 0.58 eV off on average (28% of the gap). That failed our check, as it did no better between like cases than predicting no change. On Si its +1/0 levels were on average 0.31 eV too low (28%), and its 0/−1 levels 0.13 eV too high (12%). On SiC those of a C adatom over a second-layer C, which may not be the measured centre, were 2.01 eV too high (62%). Against 46 measured levels of main-group defects in bulk crystals, placed in the middle of such stacks' channels, HSE06 gave a value for 43, and was 0.13 eV off on average (7% of the gap). That missed our marks, but beat predicting no change between like cases. Against 24 measured levels of transition metals placed likewise, HSE06 was 0.18 eV off on average (13% of the gap). That passed our check. Against 9 measured levels in insulators, which are less surely assigned, HSE06 gave a value for 7, and was 0.54 eV off on average (8% of the insulator's calculated gap), mostly too low. That missed our marks, but beat predicting no change between like cases. Against 36 measured valence offsets at insulators, HSE06 was 0.73 eV off on average (36% of their size), mostly too low. That missed our marks, but beat predicting no change between like cases. HSE06's isotropic hyperfine couplings were a median of 22% from 9 measured ones. That missed our marks, but beat predicting no change between like cases."], "members": [{"member": "F in place of the O", "note": "At mid-gap HSE06 has the charge −1 when bare, and 0 with the passivant.", "HSE06": -1.45, "HISS": -1.62, "r²SCAN": -1.37}, {"member": "H", "note": "At mid-gap HSE06 has the charge −1 when bare, and 0 with the passivant.", "HSE06": -0.91, "HISS": -0.95, "r²SCAN": -0.7}], "agreement": {"margin": 0.05, "all methods": {"on_each_member's_sign": {"agree": 2, "disagree": 0}, "on_each_pair's_order": {"agree": 1, "disagree": 0}}, "HISS against HSE06": {"on_each_member's_sign": {"agree": 2, "disagree": 0}, "on_each_pair's_order": {"agree": 1, "disagree": 0}, "mean_difference": -0.105, "mean_absolute_difference_as_percent_of_the_mean_size": 8.9, "mean_absolute_difference_in_changes_between_members_as_percent_of_their_mean_size": 24.1}, "r²SCAN against HSE06": {"on_each_member's_sign": {"agree": 2, "disagree": 0}, "on_each_pair's_order": {"agree": 1, "disagree": 0}, "mean_difference": 0.145, "mean_absolute_difference_as_percent_of_the_mean_size": 12.3, "mean_absolute_difference_in_changes_between_members_as_percent_of_their_mean_size": 24.1}}}]}